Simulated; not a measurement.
{"formula": "Sc6GeAs3P2", "space_group": "C2/m", "property": "electric field gradients and quadrupole couplings", "method": {"name": "r²SCAN", "program": "dft", "known_error": "In our tests on 74 crystals, 83 quadrupole couplings of various elements lay typically 10% from the measured ones, and within 25% four times in five, though small ones can be far off."}, "notes": ["The gradients are for atoms at rest. Vzz is the tensor's principal value of largest size. A coupling is the size of eQVzz/h, for the isotope's tabulated quadrupole moment Q (Stone, IAEA, INDC(NDS)-0833, 2021). A site's number counts its element's sites in the structure's order."], "caution": "Some of these results are doubtful; see the notes after them.", "structure": {"cell": {"a": 16.736, "b": 3.816, "c": 7.717, "beta": 103.05}, "sites": [["Sc", "4i", 0.1684, 0, 0.0906], ["Sc", "4i", 0.1693, 0, 0.5794], ["Sc", "4i", 0.4974, 0, 0.7443], ["Ge", "2a", 0, 0, 0], ["As", "2c", 0, 0, 0.5], ["As", "4i", 0.3343, 0, 0.167], ["P", "4i", 0.3327, 0, 0.665]], "relaxed_in": "r²SCAN", "starting_structure": "a calculated one from the Alexandria database"}, "values": {"sites": {"Sc1": {"Vzz_1e21_V_per_m2": -0.44, "asymmetry": 0.21, "isotope": "45Sc", "quadrupole_coupling_size_MHz": 2.32, "highest_NQR_line_MHz": 0.495}, "Sc2": {"Vzz_1e21_V_per_m2": -0.05, "asymmetry": 0.31, "isotope": "45Sc", "quadrupole_coupling_size_MHz": 0.268, "highest_NQR_line_MHz": 0.057}, "Sc3": {"Vzz_1e21_V_per_m2": 0.35, "asymmetry": 0.15, "isotope": "45Sc", "quadrupole_coupling_size_MHz": 1.84, "highest_NQR_line_MHz": 0.393}, "Ge": {"Vzz_1e21_V_per_m2": 6.17, "asymmetry": 0.41, "isotope": "73Ge", "quadrupole_coupling_size_MHz": 29.3, "highest_NQR_line_MHz": 4.81}, "As1": {"Vzz_1e21_V_per_m2": -1.44, "asymmetry": 0.55, "Vzz_axis": "along b", "isotope": "75As", "quadrupole_coupling_size_MHz": 10.8, "highest_NQR_line_MHz": 5.68}, "As2": {"Vzz_1e21_V_per_m2": 0.88, "asymmetry": 0.55, "Vzz_axis": "at 38° to its shortest bond (to Sc)", "isotope": "75As", "quadrupole_coupling_size_MHz": 6.6, "highest_NQR_line_MHz": 3.46}, "P": {"Vzz_1e21_V_per_m2": 0.16, "asymmetry": 0.1}}}, "ground_state": {"method": "r²SCAN", "program": "dft", "energy_above_hull_meV_per_atom": 52, "magnetic_order": "none"}, "notes_on_the_results": {"notes": ["By Löwdin's projections, As1's p orbital along the axis of Vzz holds 1.37 electrons, and the two across it 1.37 each on average; As2's p orbital along the axis of Vzz holds 1.36 electrons, and the two across it 1.38 each on average. These counts move charge from anions to cations, so they compare only between sites with like neighbours, and to about 0.03 electron. In our tests an imbalance of under 0.2 electron followed the gradient poorly.", "At Sc1, Sc2, Sc3, Ge and P, a coarser mesh of k-points may change the gradient by up to a quarter, or by 0.04 × 10²¹ V/m² where it is small."]}, "run_times": {"this_property": ["r²SCAN single point with electric field gradients, 2 runs (12 atoms): 21 s (392 k-points) and 25 s (972 k-points) on 16 vCPUs (AMD EPYC).", "r²SCAN single point (12 atoms, 392 k-points): 18 s on 16 vCPUs (AMD EPYC).", "Together these used 17 vCPU-minutes."]}}